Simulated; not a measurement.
{"formula": "GaSeS", "space_group": "P1", "property": "large polarons", "method": {"name": "r²SCAN+rVV10, by Fröhlich's model and Feynman's solution of it, from the band masses, the Born charges and the vibrations at Γ, with the response to a field in r²SCAN", "program": "dft", "known_error": "In our tests on six simple semiconductors and halides, the electrons' coupling lay within 20% of the value that follows from measurements in five (listed by Devreese, arXiv:cond-mat/0004497) and was half of it in CuCl (whose measured phonon we took from memory), and holes, edges of d or f bands and compounds of Pb, Bi or Po weren't tested."}, "notes": ["Spin–orbit coupling is left out. Where an edge is made of the levels of Se, other than s levels, it can change that carrier's mass severalfold, and the other values change with the mass.", "Masses are in electron masses, at the polar phonons' energy from each band edge, and α is the Fröhlich coupling. The model leaves out short-range forces, which can trap a carrier whatever its α.", "Here k is in the reciprocal vectors of the cell that is given.", "The remaining notes are on the crystal's structure and ground state.", "The gap in r²SCAN+rVV10 is typically 20 to 30% too narrow, by our tests."], "caution": "Some of these results are doubtful; see the notes after them.", "structure": {"cell": {"a": 3.754, "b": 5.849, "c": 6.846, "alpha": 70.49, "beta": 85.71, "gamma": 80.56}, "sites": [["Ga", "1a", 0, 0, 0], ["Ga", "1a", 0.3156, 0.5752, 0.7415], ["Se", "1a", 0.8247, 0.6757, 0.4974], ["Se", "1a", 0.9075, 0.091, 0.3173], ["S", "1a", 0.1682, 0.5984, 0.0521], ["S", "1a", 0.4832, 0.1596, 0.789]], "relaxed_in": "r²SCAN+rVV10", "starting_structure": "a calculated one from the Alexandria database"}, "values": {"electron_frohlich_coupling": null, "electron_polaron_binding_meV": null, "electron_polaron_mass_m_e": null, "hole_frohlich_coupling": 1.6, "hole_polaron_binding_meV": 51, "hole_polaron_mass_m_e": 2.7, "mean_longitudinal_polar_phonon_meV": 30}, "ground_state": {"method": "r²SCAN+rVV10", "program": "dft", "energy_above_hull_meV_per_atom": 92, "magnetic_order": "none"}, "notes_on_the_results": {"notes": ["ε∞ is 6.93 and ε₀ is 10.4, and 1/ε∞ − 1/ε₀, as a mean over directions, is 0.0489. The longitudinal polar modes that screen most lie between 13 and 51 meV. One mean stands for them only roughly.", "Electrons, at a point near k = (0.01, 0.23, −0.1): the conductivity mass is 0.29, and α uses ⟨√m⟩² = 0.31. Summed over the polar modes, α is 0.61, and with a mean phonon of 30 meV the length √(ħ/2mω) is 20.3 Å. The polaron is bound by 18.5 meV, and its mass is 0.32. By direction and band, the masses run from about 0.16 to 0.52 or more, so one mass stands for them only roughly. None of these numbers for the electrons counts as a value, since in r²SCAN+rVV10 another valley at a point near k = (0.5, 0.28, 0.42), or a flat stretch of the band, lies within 0.05 eV of their edge, and the model leaves that out.", "Holes, at the zone-boundary point k = (0, 0.5, 0): the conductivity mass is 1.7, and α uses ⟨√m⟩² = 2.6. Summed over the polar modes, α is 1.60, and with a mean phonon of 31 meV the length √(ħ/2mω) is 6.8 Å. The polaron is bound by 51.2 meV, and its mass is 2.7. With the band's anisotropy, the coupling adds to the polaron's mass, to first order, as α = 2.45 would in a round band. By direction and band, the masses run from about 0.87 to 33 or more, so one mass stands for them only roughly.", "Each band within 0.12 eV of an edge is calculated out to 0.4 Å⁻¹ from it, and interpolated smoothly between the calculated directions. The conductivity mass is from the carriers' mean squared speed in those bands, by Boltzmann's weights. Their kT is set to two fifths of the phonons' energy, so that a parabolic band's current would be carried at that energy.", "For the coupling and the range of masses, a band is taken as a parabola in each direction, which understates α and the polaron's mass where it flattens further out. Where it doesn't reach the phonons' energy, the parabola is fitted where it comes nearest to that, and is rough. In the coupling, a split-off band counts by its Boltzmann factor at 300 K, or is left out if it's over 0.04 eV away and flat in some direction. A polaron's mass is the conductivity mass times the factor that Feynman's whole solution gives for the ellipsoid that best fits its band.", "With so narrow a calculated gap, ε∞ and a light band's mass can be far off, and the polarons' values with them."]}, "run_times": {"this_property": ["r²SCAN+rVV10 finite-difference Γ-point phonons with their ground state (6 atoms, 160 k-points): 1.8 min on 16 vCPUs (Intel Xeon).", "r²SCAN DFPT permittivity and Born charges with their ground state (6 atoms, 160 k-points, further k-points of its own for the field's response): 51 s on 16 vCPUs (Intel Xeon).", "r²SCAN+rVV10 single point with band energies, 2 runs (6 atoms, 72 k-points): 9 s (bands at 189 k-points) and 10 s (bands at 393 k-points) on 16 vCPUs (Intel Xeon).", "r²SCAN+rVV10 single point with band energies, 3 runs (6 atoms, 72 k-points): from 4 s (bands at 1 k-point) to 6 s (bands at 15 k-points) on 4 vCPUs (AMD EPYC), summing to 15 s.", "r²SCAN+rVV10 single point with band energies (6 atoms, 72 k-points, bands at 190 k-points): 37 s on 4 vCPUs (Intel Xeon).", "Together these used 51 vCPU-minutes."]}}